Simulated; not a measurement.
{"formula": "Ba4Ir", "space_group": "I4_1/amd", "property": "orbital make-up of the electronic states", "method": {"name": "r²SCAN, with Löwdin's projections of the states", "program": "our DFT code", "known_error": "In our tests on 61 crystals, our DFT code and VASP agreed within 0.05 eV on a centre and 1 point on a share nine times in ten, but another choice of orbitals often changes a share by 10 to 60% of itself, and typically moves a centre by 0.1 eV, or by 0.3 for an early metal's d and 0.7 for a metal's p."}, "notes": ["Our DFT code projects the states on free atoms' orbitals, made orthogonal by Löwdin's method, and our own script averages over energy, so counts and shares are approximate.", "The values leave out spin–orbit coupling.", "The remaining notes are on the crystal's structure and ground state.", "r²SCAN can give a metal moments that are too large, or that the real one lacks, and can choose the wrong order."], "caution": "Some of these results are doubtful; see the notes after them.", "structure": {"origin_choice": 2, "cell": {"a": 9.944, "c": 9.71}, "sites": [["Ba", "16h", 0, 0.0438, 0.1918], ["Ir", "4a", 0, 0.75, 0.125]], "relaxed_in": "r²SCAN", "starting_structure": "a calculated one, made by putting other elements into a structure from the Materials Project or the Crystallography Open Database and relaxing it with the learned potential PET-OMat"}, "values": {"filled_shells": null, "shares_at_the_fermi_level_percent": null}, "ground_state": {"method": "r²SCAN", "program": "our DFT code", "energy_above_hull_meV_per_atom": 28, "magnetic_order": "ferromagnetic", "kind_of_order_is_decided_in_this_method": false}, "notes_on_the_results": {"notes": ["A run for this analysis departs from the ground state's: a moment differs by 0.29 μB. So one of the two isn't converged, or they are in different states. For that reason its figures, which follow, don't count as the crystal's values. Filled states per atom, of the shells that this analysis covers, with their centre, and in brackets their mean energies around the 10% and the 90% mark: Ba 5p, 6.0 electrons at −14.25 eV (−14.59 to −14.01); Ir 5d, 8.8 electrons at −1.91 eV (−2.20 to −1.59). Energies are from the Fermi level, and states are counted down to −12 eV, or −17 for Ba 5p. A shell may have gaps between its marks, and a little weight in a distant band can pull either one far out.", "A run for this analysis departs from the ground state's: a moment differs by 0.29 μB. So one of the two isn't converged, or they are in different states. For that reason its figures, which follow, don't count as the crystal's values. States at the Fermi level, per eV and per atom of each element: Ba 5d 0.816 and Ir 5d 0.175. So the states there are 76% Ba 5d, 4% Ir 5d and 20% in other orbitals. The d shell of Ba is wide enough to take in part of its neighbours' states, so its share can be too high. All the states, of both spins, per eV and atom: 0.856 at the Fermi level. Below it they average 0.872 over 0.3 eV and 0.666 over 1.5 eV, and above it 0.915 and 1.342. Within 1.5 eV of the Fermi level, and averaged over about 0.1 eV, that density is highest (1.88) at +1.35 eV. It is lowest (0.12) at −1.45 eV.", "The remaining notes are on the crystal's structure and ground state.", "The crystal lies 28 meV per atom above another structure of this formula, one from OQMD in space group Cmmm.", "The magnetic order is undecided, since no order with opposed spins was tried."]}, "run_times": {"this_property": ["Our DFT code, r²SCAN single point with density of states, 8 runs (10 atoms, 10×10×10 k-mesh for the density of states, spin-polarised): from 45 s (5×5×5 k-mesh) to 2.1 min (8×8×8 k-mesh) on 16 vCPUs (AMD EPYC), summing to 12 min.", "Of these, the runs added for the analysis of the shells (methods run: r²SCAN) used 94 vCPU-minutes.", "Of these, the runs added for the analysis of the Fermi level (methods run: r²SCAN) used 1.7 vCPU-hours.", "A calculation may also rest on runs that weren't added for it."]}}